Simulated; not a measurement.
{"formula": "CdAl4O7", "space_group": "C2/c", "property": "electronic permittivity and Born charges", "method": {"name": "HSE06 perturbation theory, with the ions held, on the structure from r²SCAN", "program": "dft", "known_error": "In our tests of HSE06 on 19 crystals without moments, the electronic permittivity was typically 2% from the measured one, and at worst 35% too low."}, "notes": ["Those differ slightly, which adds to the error of any difference between the runs, and can by itself fail a check.", "The indices and the reflectance, at normal incidence, hold well below the gap and above the vibrations, and the polarisability is by Clausius and Mossotti's relation. A single permittivity is a mean over directions, and the single index and the reflectance follow from the mean electronic permittivity. The principal indices are listed lowest first, and the birefringence is their spread.", "Tensors have x along a and y in the plane of a and b, and a Born tensor is that of the atom at its site's listed position, with a row for each direction of the field. An element's sites are numbered in the structure's order.", "The structure's stability wasn't tested in HSE06.", "The remaining notes are on the crystal's structure and ground state.", "The gap in r²SCAN is typically 20 to 30% too narrow, by our tests."], "caution": "Some of these results are doubtful; see the notes after them.", "structure": {"cell": {"a": 12.629, "b": 8.854, "c": 5.417, "beta": 105.39}, "sites": [["Cd", "4e", 0, 0.2101, 0.25], ["Al", "8f", 0.1226, 0.4383, 0.7388], ["Al", "8f", 0.1578, 0.0835, 0.8159], ["O", "4e", 0, 0.4712, 0.25], ["O", "8f", 0.1144, 0.0652, 0.0963], ["O", "8f", 0.1162, 0.2504, 0.648], ["O", "8f", 0.1962, 0.4461, 0.0715]], "relaxed_in": "r²SCAN", "starting_structure": "a calculated one from the Materials Project"}, "values": {"electronic_permittivity": 2.78, "refractive_index": 1.67, "principal_refractive_indices": [1.65, 1.662, 1.689], "birefringence": 0.039, "reflectance_below_the_gap": 0.063, "electronic_polarisability_Å3_per_formula_unit": 13.0, "electronic_permittivity_tensor": [[2.73, 0, 0.03], [0, 2.76, 0], [0.03, 0, 2.84]], "born_charges_e": [{"site": "Cd", "mean": 2.33, "tensor": [[2.07, 0, 0.02], [0, 2.44, 0], [0.08, 0, 2.47]]}, {"site": "Al1", "mean": 2.69, "tensor": [[2.69, 0.06, 0.07], [-0.1, 2.59, 0.05], [-0.01, 0.02, 2.81]]}, {"site": "Al2", "mean": 2.64, "tensor": [[2.6, -0.07, 0.05], [-0.13, 2.56, 0], [0.09, -0.15, 2.76]]}, {"site": "O1", "mean": -1.91, "tensor": [[-2.07, 0, -0.09], [0, -1.88, 0], [-0.01, 0, -1.79]]}, {"site": "O2", "mean": -1.85, "tensor": [[-1.79, 0.21, 0.32], [0.21, -1.71, 0.18], [0.27, 0.21, -2.04]]}, {"site": "O3", "mean": -1.84, "tensor": [[-1.32, 0.03, -0.23], [0.11, -2.33, 0.01], [-0.22, 0.08, -1.86]]}, {"site": "O4", "mean": -1.86, "tensor": [[-2.18, 0.27, -0.17], [0.27, -1.39, -0.19], [-0.17, -0.17, -2.01]]}]}, "ground_state": {"method": "r²SCAN", "program": "dft", "energy_above_hull_meV_per_atom": 20, "magnetic_order": "none"}, "notes_on_the_results": {"notes": ["The field's k-mesh was a little too coarse. So HSE06's response is corrected by two thirds of the change that r²SCAN shows from that mesh to a converged one, since HSE06's electronic permittivity changed by about that share in our tests. Uncorrected, the mean electronic permittivity is 2.77."]}, "run_times": {"this_property": ["HSE06 single point (24 atoms, 9 k-points): 10 s on 16 vCPUs (AMD EPYC).", "HSE06 DFPT permittivity and Born charges with their ground state (24 atoms, 9 k-points): 5.6 min on 16 vCPUs (AMD EPYC).", "r²SCAN DFPT permittivity and Born charges with their ground state (24 atoms, 9 k-points): 32 s on 16 vCPUs (AMD EPYC).", "r²SCAN DFPT permittivity and Born charges with their ground state (24 atoms, 36 k-points, further k-points of its own for the field's response): 25 s on 16 vCPUs (AMD EPYC).", "Together these used 1.8 vCPU-hours."]}}